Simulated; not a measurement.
{"formula": "NaLuS2", "space_group": "R-3m", "property": "refractive index and optical absorption", "method": {"name": "r²SCAN by independent particles, moved to HSE06's gap, without excitons, local fields, phonons or spin–orbit coupling", "program": "dft", "known_error": "In our tests on 54 crystals with direct gaps over 1.2 eV, it missed the refractive index measured below the gap by 3% on average, while Abbe numbers were about a quarter too high, and absorption near the edge was often only half the measured."}, "notes": ["The onsets share the error of HSE06's gap. In our tests on 150 semiconductors to which it gave 1 to 4 eV, HSE06 missed the measured gap by 0.3 eV on average, and was up to about 1 eV too narrow in ionic ones.", "Coordinates of k are in the reciprocal axes of the conventional cell.", "The remaining notes are on the crystal's structure and ground state.", "The gap in r²SCAN is typically 20 to 30% too narrow, by our tests."], "values": {"refractive_index_at_long_wavelengths": 2.22, "electronic_permittivity": 4.92, "refractive_index_at_589_nm": 2.31, "refractive_index_at_589_nm_by_polarisation": {"across c": 2.36, "along c": 2.22}, "birefringence_at_long_wavelengths": 0.111, "birefringence_at_589_nm": 0.136, "abbe_number": 18, "onset_of_direct_absorption_at_1_per_μm_eV": 4.34, "onset_above_band_gap_eV": 1.06, "onset_of_direct_absorption_at_10_per_μm_eV": 4.39, "direct_absorption_at_589_nm_per_μm": 0, "efficiency_of_an_ideal_solar_cell_0.5_μm_thick_by_direct_absorption_percent": 0.0}, "structure": {"cell": {"a": 3.886, "c": 19.825}, "sites": [["Na", "3a", 0, 0, 0], ["Lu", "3b", 0, 0, 0.5], ["S", "6c", 0, 0, 0.2414]], "relaxed_in": "r²SCAN", "starting_structure": "a measured one from the Crystallography Open Database"}, "ground_state": {"method": "r²SCAN", "program": "dft", "energy_above_hull_meV_per_atom": 0, "magnetic_order": "none"}, "notes_on_the_results": {"notes": ["Every transition is moved up by 0.67 eV, which makes the least direct gap 4.34 eV, as in HSE06. The band gap in HSE06 is 3.28 eV, and without phonons nothing is absorbed between the two.", "The transition across r²SCAN's least direct gap, at the zone-boundary point k = (0, 0.5, 1), is allowed: its Kane energy 2|p|²/m is 3.01 eV, as a mean over polarisations (4.5 across c and 0.00 along c). Another strong transition lies only 0.07 eV higher, and isn't counted.", "The polarisations' onsets lie close together: their spread, from where one reaches 1 per μm to where all do, is 0.03 eV.", "Up to 11 eV, the mean ε₂, smoothed, has peaks of 9.8 at 4.9 eV, 9.8 at 7.6 eV and 7.8 at 8.4 eV."]}, "run_times": {"this_property": ["HSE06 single point with band energies (4 atoms, 108 k-points, bands at 2 k-points): 42 s on 16 vCPUs (Intel Xeon).", "r²SCAN single point with independent-particle optics, 2 runs (4 atoms, 196 k-points): 5 s (1 k-point for the optics, 15 empty bands) and 51 s (23 empty bands) on 4 vCPUs (AMD EPYC).", "Together these used 15 vCPU-minutes."]}}